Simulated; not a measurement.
{"material": "LaNi2B2C", "space_group": "I4/mmm (139)", "method": "Plane-wave PAW DFT in our DFT code, on a perfect, fully ordered crystal, which may really be disordered, or stable only at another pressure or temperature. The main method, r²SCAN, relaxed it at 0 K within its space group, and searched its primitive cell for a lower electronic or magnetic state. Its Fermi surface is in r²SCAN, PBEsol, LAK (the meta-GGA of Lebeda, Aschebrock and Kümmel), HSE06 and r²SCAN with spin–orbit coupling, all from that structure and any moments, with no further search. Spin–orbit coupling is left out unless it's named. The interpolated bands were cut into sheets at a row of energies, for a thermal mean at 295 K, and Chambers's formula was summed over the electrons' semiclassical orbits on them, without magnetic breakdown. Except in any section on phonons, the scattering isn't calculated. Every state is assumed to have either the same mean free path λ or the same relaxation time, whose size then cancels from the weak-field Hall coefficient.", "definitions": "The Hall tensor R is that of E = (R B) × J, and is negative for electrons. Its mean is a third of its trace. The Hall density is 1/|eR|, from that mean, and counts the carriers only for a single round pocket. ρλ is the resistivity times an equal path, and its mean is that of the mean conductivity. The Hall mobility is the size of the mean R over the mean resistivity, so in an anisotropic metal it mixes directions. It's left out where the anisotropy is extreme, or puts it above the mobility for every choice of axes. The ballistic conductance is per area of the named plane. x lies along a, y in the plane of a and b, and z at right angles to both.", "tests": "Our tests, as shares of a Hall tensor's largest component (or of 0.5e-10 m³/C, if that is more), for assumed scattering: in the main method, finer meshes and sheets moved about 4,000 metals' tensors at 0 K by a median 0.3%, about one in 100 by over 10%, and the worst by 56%. Our own sum over the triangles stands in for the orbits where the usual sheets failed, where ρλ differs over tenfold between directions, or where the tensors at 0 and 295 K lie very far apart. In PBEsol, VASP with BoltzTraP2 repeated 131 cells of up to 8 atoms within a median 2.5% for equal paths and 5% for equal times, though a tenth were over about 20% off, and the worst 73%. The finer settings moved the mean transverse magnetoresistance at 100 T nm by a median 0.3% of itself and up to 20%, where it's over 0.001%. HSE06's k-mesh is twice as coarse as the others', and neither it nor the phonons' meshes were tested.", "lab_check": "Our Hall coefficients missed their lab check, which was fixed beforehand for equal paths. In 15 nonmagnetic compounds at room temperature, two of them silicides and none an aluminide, the main method's differed from the measured ones by a median 59%, with one sign wrong, and 5 of 14 elements' signs were wrong too. For equal times the compounds' differed by 57%, with no sign wrong. With the phonons' own scattering they differed by 39%, with no sign wrong, in the 14 that gave a value. Most of the measurements are of films or were read off figures, and three doubtful ones were left out. Other studies of three of our worst misses, which we looked for only afterwards, differ from those used by up to tenfold and lie nearer to ours, so these figures may overstate our errors up to twofold.", "series": ["Crystals in I4/mmm with 2 B, 1 C, 2 Ni and 1 X in the primitive cell: Hall coefficients", "Crystals in I4/mmm with 2 B, 1 C, 1 La and 2 X in the primitive cell: Hall coefficients"], "doubts": ["Some of these results are doubtful; see the notes after them."], "with_the_phonons'_scattering": "Its phonons weren't calculated, so its stability is unchecked too.", "Hall_coefficient_at_295_K_for_assumed_scattering_1e-10_m3_C": {"r²SCAN": {"equal_mean_free_paths": {"field along a": -1.15, "field along c": 0.065, "mean": -0.745}, "equal_relaxation_times": {"field along a": -0.965, "field along c": -0.342, "mean": -0.757}}, "PBEsol": {"equal_mean_free_paths": {"field along a": -1.25, "field along c": 0.002, "mean": -0.832}, "equal_relaxation_times": {"field along a": -1.13, "field along c": -0.421, "mean": -0.893}}, "LAK": {"equal_mean_free_paths": {"field along a": -1.18, "field along c": 0.042, "mean": -0.77}, "equal_relaxation_times": {"field along a": -0.998, "field along c": -0.417, "mean": -0.804}}, "HSE06": {"equal_mean_free_paths": {"field along a": -1.62, "field along c": -0.601, "mean": -1.28}, "equal_relaxation_times": {"field along a": -0.667, "field along c": -0.32, "mean": -0.552}}, "r²SCAN with spin–orbit coupling": {"equal_mean_free_paths": {"field along a": -1.2, "field along c": 0.07, "mean": -0.774}, "equal_relaxation_times": {"field along a": -0.947, "field along c": -0.269, "mean": -0.721}}}, "its_mean_for_equal_paths": {"sign": "All 5 methods with a value have it negative, though they share that assumption.", "range_across_methods_1e-10_m3_C": 0.535, "as_percent_of_their_mean_size": 61.0}, "from_that_mean": {"r²SCAN": {"sign": "as of electrons", "Hall_density_1e22_per_cm3": 8.38, "Hall_density_per_atom": 0.975, "Hall_mobility_for_each_nm_of_path_cm2_V_s": 0.602}, "PBEsol": {"sign": "as of electrons", "Hall_density_1e22_per_cm3": 7.5, "Hall_density_per_atom": 0.873, "Hall_mobility_for_each_nm_of_path_cm2_V_s": 0.695}, "LAK": {"sign": "as of electrons", "Hall_density_1e22_per_cm3": 8.1, "Hall_density_per_atom": 0.943, "Hall_mobility_for_each_nm_of_path_cm2_V_s": 0.616}, "HSE06": {"sign": "as of electrons", "Hall_density_1e22_per_cm3": 4.87, "Hall_density_per_atom": 0.566, "Hall_mobility_for_each_nm_of_path_cm2_V_s": 1.05}, "r²SCAN with spin–orbit coupling": {"sign": "as of electrons", "Hall_density_1e22_per_cm3": 8.06, "Hall_density_per_atom": 0.938, "Hall_mobility_for_each_nm_of_path_cm2_V_s": 0.623}}, "by_band_in_r²SCAN_for_equal_paths": {"about": "The bands near the Fermi level, upwards in energy, but for those with next to no part. Two that a screw axis sticks together on a face of the zone count as one.", "bands": [{"percent_of_the_conductivity": 14.1, "part_of_the_mean_Hall_coefficient_1e-10_m3_C": 0.98}, {"percent_of_the_conductivity": 55.4, "part_of_the_mean_Hall_coefficient_1e-10_m3_C": -0.73}, {"percent_of_the_conductivity": 30.5, "part_of_the_mean_Hall_coefficient_1e-10_m3_C": -0.995}]}, "magnetoresistance": {"about": "The rise of the resistivity in a field, in % and to no finer than 0.001, for equal paths. It depends only on the field times the path. A mean is over fields and currents along x, y and z. These values have no lab check.", "transverse_mean": {"r²SCAN": {"100 T nm": 0.64, "1000 T nm": 21.0}, "PBEsol": {"100 T nm": 0.62, "1000 T nm": 21.0}, "LAK": {"100 T nm": 0.66, "1000 T nm": 21.0}, "HSE06": {"100 T nm": 0.34, "1000 T nm": 17.0}, "r²SCAN with spin–orbit coupling": {"100 T nm": 0.54, "1000 T nm": 21.0}}, "longitudinal_mean": {"r²SCAN": {"100 T nm": 0.38, "1000 T nm": 13.0}, "PBEsol": {"100 T nm": 0.38, "1000 T nm": 13.0}, "LAK": {"100 T nm": 0.38, "1000 T nm": 13.0}, "HSE06": {"100 T nm": 0.25, "1000 T nm": 11.0}, "r²SCAN with spin–orbit coupling": {"100 T nm": 0.29, "1000 T nm": 13.0}}, "in_r²SCAN_at_100_T_nm": {"field along x": {"current along x": 0.28, "current along y": 0.4, "current along z": 0.96}, "field along y": {"current along x": 0.4, "current along y": 0.28, "current along z": 0.96}, "field along z": {"current along x": 0.55, "current along y": 0.55, "current along z": 0.58}}}, "Fermi_surface": {"r²SCAN": {"rho_lambda_1e-16_ohm_m2": {"along a": 10.4, "along c": 19.9, "mean": 12.4}, "mean_speed_1e5_m_s": 5.27, "ballistic_conductance_1e15_S_m2": {"(001)": 0.434, "(100)": 0.677, "(110)": 0.664, "(101)": 0.655, "(111)": 0.655}}, "PBEsol": {"rho_lambda_1e-16_ohm_m2": {"along a": 10.1, "along c": 19.1, "mean": 12.0}, "mean_speed_1e5_m_s": 5.14, "ballistic_conductance_1e15_S_m2": {"(001)": 0.452, "(100)": 0.699, "(110)": 0.686, "(101)": 0.675, "(111)": 0.676}}, "LAK": {"rho_lambda_1e-16_ohm_m2": {"along a": 10.5, "along c": 19.9, "mean": 12.5}, "mean_speed_1e5_m_s": 5.16, "ballistic_conductance_1e15_S_m2": {"(001)": 0.431, "(100)": 0.668, "(110)": 0.656, "(101)": 0.647, "(111)": 0.648}}, "HSE06": {"rho_lambda_1e-16_ohm_m2": {"along a": 10.1, "along c": 21.2, "mean": 12.2}, "mean_speed_1e5_m_s": 6.95, "ballistic_conductance_1e15_S_m2": {"(001)": 0.421, "(100)": 0.689, "(110)": 0.685, "(101)": 0.664, "(111)": 0.673}}, "r²SCAN with spin–orbit coupling": {"rho_lambda_1e-16_ohm_m2": {"along a": 10.4, "along c": 20.4, "mean": 12.4}, "mean_speed_1e5_m_s": 5.24, "ballistic_conductance_1e15_S_m2": {"(001)": 0.423, "(100)": 0.671, "(110)": 0.664, "(101)": 0.65, "(111)": 0.655}}}, "at_0_K": {"Hall_coefficient_1e-10_m3_C": {"r²SCAN": {"equal_mean_free_paths": {"field along a": -1.15, "field along c": 0.101, "mean": -0.733}, "equal_relaxation_times": {"field along a": -0.972, "field along c": -0.295, "mean": -0.746}}}, "largest_change_of_a_component_with_finer_meshes_and_sheets_in_r²SCAN": {"equal_mean_free_paths": {"1e-10_m3_C": 0.001, "percent_of_the_largest_component": 0.0}, "equal_relaxation_times": {"1e-10_m3_C": 0.001, "percent_of_the_largest_component": 0.1}}}, "copper_calculated_likewise": {"Hall_coefficient_at_295_K_1e-10_m3_C": {"with_the_phonons'_scattering": {"r²SCAN": -0.399, "PBEsol": -0.389, "RPBE": -0.477}, "equal_mean_free_paths": {"r²SCAN": -0.357, "PBEsol": -0.358, "LAK": -0.35, "HSE06": -0.375}, "equal_relaxation_times": {"r²SCAN": -0.452, "PBEsol": -0.453, "LAK": -0.444, "HSE06": -0.472}}, "transverse_magnetoresistance_at_100_T_nm_percent": {"r²SCAN": 0.027, "PBEsol": 0.027, "LAK": 0.027, "HSE06": 0.028}}, "structure_in_r²SCAN": {"conventional_cell": {"lengths_A": [3.7768, 3.7768, 9.7905], "angles_deg": [90.0, 90.0, 90.0]}, "primitive_vectors_A": [[-1.8884, 1.8884, 4.8953], [1.8884, -1.8884, 4.8953], [1.8884, 1.8884, -4.8953]], "fractional_sites": [["La", 0.0, 0.0, 0.0], ["Ni", 0.75, 0.25, 0.5], ["Ni", 0.25, 0.75, 0.5], ["B", 0.3477, 0.3477, 0.0], ["B", 0.6523, 0.6523, 0.0], ["C", 0.5, 0.5, 0.0]]}, "notes_on_the_results": {"doubts": ["In HSE06 the program warned of a possible lower state, with a gap or unpaired spins, though true metals can get that warning too. None was searched for.", "For a field along at least one axis, the Hall coefficient's sign depends on the scattering."]}, "run_times": ["r²SCAN relaxation of the crystal, with a search for lower electronic states, in our DFT code (6 atoms): 284 s on 32 vCPUs (AMD EPYC).", "r²SCAN Fermi sheets at 295 K, with their orbits in a magnetic field, in our DFT code (6 atoms): 70 s on 16 vCPUs (AMD EPYC).", "r²SCAN Fermi sheets at 0 K, with their orbits in a magnetic field, in our DFT code, 2 runs (6 atoms): 31 to 39 s each on 16 vCPUs (AMD EPYC, Intel Xeon).", "PBEsol Fermi sheets at 295 K, with their orbits in a magnetic field, in our DFT code (6 atoms): 53 s on 16 vCPUs (AMD EPYC).", "LAK Fermi sheets at 295 K, with their orbits in a magnetic field, in our DFT code (6 atoms): 82 s on 16 vCPUs (Intel Xeon).", "HSE06 Fermi sheets at 295 K, with their orbits in a magnetic field, in our DFT code (6 atoms): 163 s on 16 vCPUs (Intel Xeon).", "r²SCAN with spin–orbit coupling Fermi sheets at 295 K, with their orbits in a magnetic field, in our DFT code (6 atoms): 247 s on 16 vCPUs (Intel Xeon)."]}